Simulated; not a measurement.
{"formula": "Eu2Mg3H10", "space_group": "C2/m", "property": "lattice thermal conductivity", "of": {"temperature_K": 300}, "method": {"name": "harmonic phonons by finite displacements in r²SCAN", "program": "Our DFT code for the forces and phonopy 4.13 for the interpolation, with our own scripts for the force constants and sums", "known_error": "In our tests of r²SCAN, 11 of 136 crystals with a measured structure had an imaginary mode, and in 7 crystals whose lowest mode was at 20i to 73i cm⁻¹, VASP's lay within 9 cm⁻¹ of it."}, "notes": ["Wavevectors q are in the reciprocal axes of the conventional cell.", "The remaining notes are on the crystal's structure and ground state.", "The measured crystal that matches it was made under high pressure, and may be only metastable at normal pressure.", "r²SCAN can make the volume of a compound of divalent Eu 5% too small.", "r²SCAN puts europium's filled 4f states too high, so the real gap may be much wider than r²SCAN's.", "r²SCAN can choose the wrong magnetic order, or give one to a crystal that really has none."], "structure": {"cell": {"a": 17.378, "b": 5.62, "c": 7.246, "beta": 110.93}, "sites": [["Eu", "4i", 0.1165, 0, 0.722], ["Eu", "4i", 0.2231, 0, 0.3186], ["Mg", "4g", 0, 0.2415, 0], ["Mg", "4i", 0.3245, 0, 0.9755], ["Mg", "4i", 0.4248, 0, 0.5524], ["H", "4e", 0.25, 0.25, 0], ["H", "4h", 0, 0.2642, 0.5], ["H", "4i", 0.0118, 0, 0.1919], ["H", "4i", 0.2598, 0, 0.7019], ["H", "4i", 0.3638, 0, 0.2579], ["H", "4i", 0.4808, 0, 0.823], ["H", "8j", 0.1151, 0.2244, 0.0337], ["H", "8j", 0.1542, 0.2526, 0.4817]], "relaxed_in": "r²SCAN", "starting_structure": "a calculated one from the Materials Project"}, "values": {"conductivity_W_per_m_K": null}, "ground_state": {"method": "r²SCAN", "program": "our DFT code", "energy_above_hull_meV_per_atom": 14, "magnetic_order": "ferromagnetic"}, "notes_on_the_results": {"notes": ["No conductivity was calculated, since the Boltzmann equation needs every phonon to be real.", "There are imaginary modes at 4 of the 6 wavevectors that were calculated. The lowest calculated mode is 264i cm⁻¹ at the zone-boundary point q = (1, 0, 0). It has 93% of its kinetic energy on H. H moves furthest. So the crystal would distort at 0 K, unless zero-point motion prevents it. Heat can make such a structure stable, which harmonic phonons can't show."]}, "run_times": {"this_property": ["Our DFT code, r²SCAN single point, 234 runs (spin-polarised): from 26 s (30 atoms, 192 k-points) to 6.3 min (60 atoms, 96 k-points) on 16 vCPUs, summing to 9.1 h.", "Our DFT code, PBEsol+U single point (30 atoms, 36 k-points, spin-polarised): 16 s on 4 vCPUs (AMD EPYC).", "Our DFT code, PBEsol+U single point (30 atoms, 135 k-points, spin-polarised): 11 s on 16 vCPUs (AMD EPYC).", "Our DFT code, PBEsol+U relaxation (30 atoms, 36 k-points, spin-polarised, 5 steps): 13 s on 16 vCPUs (AMD EPYC).", "Our DFT code, PBEsol+U single point with band energies, 3 runs (30 atoms, 135 k-points, spin-polarised): from 15 s (bands at 15 k-points) to 24 s (bands at 68 k-points) on 16 vCPUs (AMD EPYC), summing to 58 s.", "Our DFT code, PBEsol+U DFPT permittivity and Born charges with their ground state (30 atoms, 48 k-points, further k-points of its own for the field's response, spin-polarised): 99 s on 16 vCPUs (AMD EPYC).", "phonopy, phonon spectrum and thermal properties from given force constants (30 atoms): 18 s on 4 vCPUs (AMD EPYC).", "phonopy, phonon density of states from given force constants (30 atoms): 6 s on 4 vCPUs (AMD EPYC).", "Together these used 146 vCPU-hours."]}}